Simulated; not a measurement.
{"material": "SrTiO₃/K₀.₅Ag₀.₅Ta₀.₅Nb₀.₅O₃ on SrTiO₃(001)", "family": "junctions of perovskite oxides", "design": {"substrate": "SrTiO3", "face": "001", "first": "SrTiO3", "second": "K0.5Ag0.5Ta0.5Nb0.5O3"}, "junction": "SrTiO₃/K₀.₅Ag₀.₅Ta₀.₅Nb₀.₅O₃ on SrTiO₃(001)", "structure": "perovskite", "substrate": "SrTiO₃", "face": "(001)", "method": {"program": "dft", "version": "0.2.0 for most permittivities and relaxations of superlattices", "settings": "PAW at 520 eV. Each layer is relaxed in r²SCAN as a strained bulk crystal. Its band edges are those of a dielectric-dependent hybrid, which is PBE0 with its share of exact exchange set once to the inverse of the layer's electronic permittivity in r²SCAN. r²SCAN adds the shifts from a finer k-mesh and from spin–orbit coupling. The potentials at the atoms of an r²SCAN superlattice line up the two layers, whose middles are held while the interfaces relax, and the barriers are the mean of its two interfaces'."}, "check_against_measurements": {"summary": "The barrier for holes was compared with five measured junctions (Schafranek et al., 2011; Treske et al., 2015; Baniecki et al., 2017; Kim et al., 2019; Hoffmann et al., 2026), which are too few for a verdict. Two of the five are photoemission values that their authors think 0.3 and 0.4 eV too small, and two more junctions were left out since laboratories disagree. Its mean error was 0.58 eV in a value, more than the measured values' mean size of 0.34 eV, and 0.43 eV in a change between two junctions, which beats predicting no change (0.73 eV) only through one of the five. Two barriers calculated as 1.1 eV were measured as 0.16 and 0.30 eV, and one calculated as −0.54 eV as 0.15 eV. HSE06, which hadn't been chosen beforehand, did better on the same five, with 0.37 eV in a value and 0.16 eV in a change. The barrier for electrons did worse than predicting no change, with a mean error of 1.2 eV on six junctions, whose values were derived from valence offsets and gaps, or from tunnelling fits that their authors call underestimates (Kim et al., 2017 and 2019; Cho et al., 2021). Alloys and the gaps are unchecked.", "properties": {"barrier for holes": {"bar": "missed, with too few cases, an error in a change of 0.43 eV, against a bar of 0.35 and 0.73 for predicting no change, and an error in a value of 0.58 eV, against a bar of 0.17", "least_change_taken_as_resolved": "0.75 eV"}}, "failed": {"barrier for electrons": "an error in a change of 0.83 eV, against a bar of 0.13 and 0.27 for predicting no change"}}, "warnings": "An alloy is one small ordered cell, the interfaces are undoped, and the atoms don't vibrate. Whether a layer could be grown, or would relax its strain, separate or take another structure, is untested. Each bulk layer keeps a centre of inversion, so a ferroelectric is calculated unpolarised. The superlattice's free planes can polarise. In five junctions with a titanate, barring their moves in the plane changed the r²SCAN line-up by up to 0.05 eV. Relaxed in the DFT code's r²SCAN, eleven alloys' lattice constants lay from 0.1% below to 0.8% above the interpolated ones, so an alloy's strains can be out by that much. Two B cations in equal amounts are in rock-salt order, whose gap may be far from a random alloy's. The layers share an AO plane at one interface and a BO₂ plane at the other, and the barriers are the mean of the two. Those planes leave no charge even where the cations' valences differ, so any electron gas is left out.", "definitions": "The barrier for electrons is the second layer's conduction edge less the first's, and that for holes is the first's valence edge less the second's. Of the four methods, the last is the result, and the only one that the check against measurements speaks of. The substrate only sets the lattice in the plane. Strain is positive under tension, against a lattice that in an alloy is interpolated linearly between calculated ones.", "barriers_from_the_first_layer_into_the_second_eV": {"r²SCAN": {"electrons": -0.165, "holes": -0.133}, "HSE06": {"electrons": -0.322, "holes": -0.018}, "dielectric-dependent hybrid": {"electrons": -0.277, "holes": -0.09}, "that hybrid with spin–orbit coupling": {"electrons": -0.319, "holes": -0.129}}, "calculated_alignment": "straddling (type I)", "layers": [{"material": "SrTiO₃", "is_an_ordered_model_of_an_alloy": false, "strains_along_the_cell_vectors_in_the_plane_percent": [0.0, 0.0], "principal_strains_in_the_plane_percent": [0.0, 0.0], "strain_along_the_growth_percent": -0.07, "mean_bonds_A": {"Ti–O": 1.955}, "mean_B_O_B_angles_degrees": {"in the plane": 174.8, "across the plane": 172.7}, "electronic_permittivity_r2scan": 5.65, "share_of_exact_exchange": 0.177, "orbitals_of_the_edges_r2scan": {"valence": {"O 2p": 0.995, "Ti 3d": 0.005}, "conduction": {"Ti 3d": 1.0}}, "gap_eV": {"r²SCAN": 2.306, "HSE06": 3.384, "dielectric-dependent hybrid": 3.457, "that hybrid with spin–orbit coupling": 3.447}, "structure_before_relaxing_A": {"symbols": ["O", "O", "O", "O", "O", "O", "O", "O", "O", "O", "O", "O", "Ti", "Ti", "Ti", "Ti", "Sr", "Sr", "Sr", "Sr"], "cell": [[5.524, 0.0, 0.0], [0.0, 5.524, 0.0], [0.0, 0.0, 7.812]], "positions": [[1.2429, 1.5191, -0.195303], [4.0049, 1.2429, 0.195303], [1.5191, 4.2811, -0.195303], [4.2811, 4.0049, 0.195303], [0.276196, 0.0, 1.953], [2.485804, 2.762, 1.953], [1.2429, 1.5191, 4.101303], [4.0049, 1.2429, 3.710697], [1.5191, 4.2811, 4.101303], [4.2811, 4.0049, 3.710697], [-0.276196, 0.0, 5.859], [3.038196, 2.762, 5.859], [0.0, 0.0, 0.0], [2.762, 2.762, 0.0], [0.0, 0.0, 3.906], [2.762, 2.762, 3.906], [2.762, 0.0, 1.953], [0.0, 2.762, 1.953], [2.762, 0.0, 5.859], [0.0, 2.762, 5.859]]}, "structure_after_relaxing_A": {"symbols": ["O", "O", "O", "O", "O", "O", "O", "O", "O", "O", "O", "O", "Ti", "Ti", "Ti", "Ti", "Sr", "Sr", "Sr", "Sr"], "cell": [[5.524, 0.0, 0.0], [0.0, 5.524, 0.0], [0.0, 0.0, 7.806598]], "positions": [[1.380011, 1.382032, 7.718395], [4.142011, 1.379968, 0.088204], [1.381989, 4.144032, 7.718395], [4.143989, 4.141968, 0.088204], [0.123908, 0.000296, 1.95165], [2.638092, 2.762296, 1.95165], [1.380011, 1.382032, 3.991503], [4.142011, 1.379968, 3.815095], [1.381989, 4.144032, 3.991503], [4.143989, 4.141968, 3.815095], [5.400092, -0.000296, 5.854949], [2.885908, 2.761704, 5.854949], [0.0, -0.0, -0.0], [2.762, 2.762, -0.0], [0.0, -0.0, 3.903299], [2.762, 2.762, 3.903299], [2.764419, -0.000317, 1.95165], [-0.002419, 2.761683, 1.95165], [2.759581, 0.000317, 5.854949], [0.002419, 2.762317, 5.854949]]}}, {"material": "K₀.₅Ag₀.₅Ta₀.₅Nb₀.₅O₃", "is_an_ordered_model_of_an_alloy": true, "strains_along_the_cell_vectors_in_the_plane_percent": [-1.37, -1.37], "principal_strains_in_the_plane_percent": [-1.37, -1.37], "strain_along_the_growth_percent": 0.91, "mean_bonds_A": {"Ta–O": 1.979, "Nb–O": 1.981}, "mean_B_O_B_angles_degrees": {"in the plane": 166.7, "across the plane": 169.4}, "electronic_permittivity_r2scan": 5.8, "share_of_exact_exchange": 0.172, "orbitals_of_the_edges_r2scan": {"valence": {"O 2p": 0.474, "Ag 4d": 0.525}, "conduction": {"Ta 5d": 0.423, "Nb 4d": 0.57}}, "gap_eV": {"r²SCAN": 2.008, "HSE06": 3.044, "dielectric-dependent hybrid": 3.091, "that hybrid with spin–orbit coupling": 2.999}, "structure_before_relaxing_A": {"symbols": ["O", "O", "O", "O", "O", "O", "O", "O", "O", "O", "O", "O", "Ta", "Nb", "Nb", "Ta", "K", "Ag", "K", "Ag"], "cell": [[5.524, 0.0, 0.0], [0.0, 5.524, 0.0], [0.0, 0.0, 7.987064]], "positions": [[1.2429, 1.5191, -0.199677], [4.0049, 1.2429, 0.199677], [1.5191, 4.2811, -0.199677], [4.2811, 4.0049, 0.199677], [0.2762, 0.0, 1.996766], [2.4858, 2.762, 1.996766], [1.2429, 1.5191, 4.193209], [4.0049, 1.2429, 3.793855], [1.5191, 4.2811, 4.193209], [4.2811, 4.0049, 3.793855], [-0.2762, 0.0, 5.990298], [3.0382, 2.762, 5.990298], [0.0, 0.0, 0.0], [2.762, 2.762, 0.0], [0.0, 0.0, 3.993532], [2.762, 2.762, 3.993532], [2.762, 0.0, 1.996766], [0.0, 2.762, 1.996766], [2.762, 0.0, 5.990298], [0.0, 2.762, 5.990298]]}, "structure_after_relaxing_A": {"symbols": ["O", "O", "O", "O", "O", "O", "O", "O", "O", "O", "O", "O", "Ta", "Nb", "Nb", "Ta", "K", "Ag", "K", "Ag"], "cell": [[5.524, 0.0, 0.0], [0.0, 5.524, 0.0], [-0.000542, -0.000283, 7.992962]], "positions": [[1.249363, 1.51161, 7.799511], [4.008679, 1.248463, -0.00014], [1.514779, 4.275254, 7.993102], [4.274095, 4.012107, 0.193451], [0.096251, 0.157596, 1.993934], [2.603864, 2.665817, 2.002553], [1.24987, 1.511929, 4.189917], [4.01022, 1.246571, 3.995881], [1.513237, 4.277146, 3.997081], [4.273588, 4.011788, 3.803045], [5.427207, -0.157879, 5.999028], [2.919594, 2.8579, 5.99041], [0.0, 0.0, -0.0], [2.762, 2.762, -0.0], [-0.000271, -0.000142, 3.996481], [2.761729, 2.761858, 3.996481], [2.786688, -0.024942, 1.998244], [0.017092, 2.744739, 1.998251], [2.73677, 0.024659, 5.994718], [-0.017635, 2.778978, 5.994712]]}}], "superlattice": {"thicknesses_A": {"K₀.₅Ag₀.₅Ta₀.₅Nb₀.₅O₃": 22.0, "SrTiO₃": 25.4}, "atoms_held": [1, 3, 6, 8, 11, 14, 17, 20, 23, 26, 29, 31, 34, 36, 39, 42, 45, 48, 51, 53, 56, 59, 63, 66, 70, 73, 76, 79, 82, 85, 89, 92, 95, 98, 102, 105, 108, 111, 115, 118], "structure_before_relaxing_A": {"symbols": ["O", "O", "O", "O", "O", "O", "O", "O", "O", "O", "O", "O", "O", "O", "O", "O", "O", "O", "O", "O", "O", "O", "O", "O", "O", "O", "O", "O", "O", "O", "O", "O", "O", "Ta", "Ta", "Ta", "Nb", "Nb", "Nb", "Nb", "Nb", "Ta", "Ta", "Ta", "K", "K", "K", "Ag", "Ag", "Ag", "K", "K", "Ag", "Ag", "Ag", "O", "O", "O", "O", "O", "O", "O", "O", "O", "O", "O", "O", "O", "O", "O", "O", "O", "O", "O", "O", "O", "O", "O", "O", "O", "O", "O", "O", "O", "O", "O", "O", "O", "O", "O", "O", "O", "O", "O", "Ti", "Ti", "Ti", "Ti", "Ti", "Ti", "Ti", "Ti", "Ti", "Ti", "Ti", "Ti", "Ti", "Sr", "Sr", "Sr", "Sr", "Sr", "Sr", "Sr", "Sr", "Sr", "Sr", "Sr", "Sr", "Sr"], "cell": [[5.524, 0.0, 0.0], [0.0, 5.524, 0.0], [-0.00149, -0.000778, 47.352089]], "positions": [[1.248415, 1.511115, 47.158638], [1.249363, 1.51161, 7.799511], [1.248821, 1.511327, 15.792473], [4.008137, 1.24818, 7.992822], [4.007595, 1.247897, 15.985784], [1.515321, 4.275537, 0.00014], [1.514779, 4.275254, 7.993102], [1.514237, 4.274971, 15.986064], [4.273553, 4.011824, 8.186413], [4.273011, 4.011541, 16.179375], [0.096251, 0.157596, 1.993934], [0.095709, 0.157313, 9.986896], [0.095167, 0.15703, 17.979858], [2.603864, 2.665817, 2.002553], [2.603322, 2.665534, 9.995515], [2.60278, 2.665251, 17.988477], [1.24987, 1.511929, 4.189917], [1.249328, 1.511646, 12.182879], [1.248786, 1.511363, 20.175841], [4.01022, 1.246571, 3.995881], [4.009678, 1.246288, 11.988843], [4.009136, 1.246005, 19.981805], [1.513237, 4.277146, 3.997081], [1.512695, 4.276863, 11.990043], [1.512153, 4.27658, 19.983005], [4.273588, 4.011788, 3.803045], [4.273046, 4.011505, 11.796007], [4.272504, 4.011222, 19.788969], [5.427207, 5.366121, 5.999028], [5.426665, 5.365838, 13.99199], [2.919594, 2.8579, 5.99041], [2.919052, 2.857617, 13.983372], [2.91851, 2.857334, 21.976334], [0.0, 0.0, -0.0], [5.523458, 5.523717, 7.992962], [5.522916, 5.523434, 15.985924], [2.761458, 2.761717, 7.992962], [2.760916, 2.761434, 15.985924], [5.523729, 5.523858, 3.996481], [5.523187, 5.523575, 11.989443], [5.522645, 5.523292, 19.982405], [2.761729, 2.761858, 3.996481], [2.761187, 2.761575, 11.989443], [2.760645, 2.761292, 19.982405], [2.786688, 5.499058, 1.998244], [2.786146, 5.498775, 9.991206], [2.785604, 5.498492, 17.984168], [0.017092, 2.744739, 1.998251], [0.01655, 2.744456, 9.991213], [0.016008, 2.744173, 17.984175], [2.73677, 0.024659, 5.994718], [2.736228, 0.024376, 13.98768], [5.506365, 2.778978, 5.994712], [5.505823, 2.778695, 13.987674], [5.505281, 2.778412, 21.980636], [1.37852, 1.381254, 23.844092], [1.37852, 1.381254, 31.65069], [1.37852, 1.381254, 39.457288], [4.14052, 1.37919, 24.020499], [4.14052, 1.37919, 31.827097], [4.14052, 1.37919, 39.633695], [4.142011, 1.379968, 0.088204], [1.380498, 4.143254, 23.844092], [1.380498, 4.143254, 31.65069], [1.380498, 4.143254, 39.457288], [4.142499, 4.14119, 24.020499], [4.142499, 4.14119, 31.827097], [4.142499, 4.14119, 39.633695], [4.143989, 4.141968, 0.088204], [0.122418, 5.523518, 25.883945], [0.122418, -0.000482, 33.690543], [0.122418, -0.000482, 41.497141], [2.636601, 2.761518, 25.883945], [2.636602, 2.761518, 33.690543], [2.636602, 2.761518, 41.497141], [1.37852, 1.381254, 27.923798], [1.37852, 1.381254, 35.730396], [1.37852, 1.381254, 43.536994], [4.14052, 1.37919, 27.74739], [4.14052, 1.37919, 35.553988], [4.14052, 1.37919, 43.360586], [1.380498, 4.143254, 27.923798], [1.380498, 4.143254, 35.730396], [1.380498, 4.143254, 43.536994], [4.142499, 4.14119, 27.74739], [4.142499, 4.14119, 35.553988], [4.142499, 4.14119, 43.360586], [5.398602, 5.522926, 21.980646], [5.398602, 5.522926, 29.787244], [5.398602, 5.522926, 37.593842], [5.398602, 5.522926, 45.40044], [2.884418, 2.760926, 29.787244], [2.884418, 2.760926, 37.593842], [2.884418, 2.760926, 45.40044], [5.52251, 5.523222, 23.932295], [5.52251, 5.523222, 31.738893], [5.52251, 5.523222, 39.545491], [2.76051, 2.761222, 23.932295], [2.76051, 2.761222, 31.738893], [2.760509, 2.761222, 39.545491], [2.762, 2.762, -0.0], [5.52251, 5.523222, 27.835594], [5.52251, 5.523222, 35.642192], [5.52251, 5.523222, 43.44879], [2.760509, 2.761222, 27.835594], [2.76051, 2.761222, 35.642192], [2.76051, 2.761222, 43.44879], [2.762928, 5.522905, 25.883945], [2.762928, 5.522905, 33.690543], [2.762928, 5.522905, 41.497141], [5.52009, 2.760905, 25.883945], [5.520091, 2.760905, 33.690543], [5.52009, 2.760905, 41.497141], [2.75809, 5.523539, 21.980646], [2.75809, -0.000461, 29.787244], [2.75809, -0.000461, 37.593842], [2.75809, -0.000461, 45.40044], [0.000929, 2.761539, 29.787244], [0.000929, 2.761539, 37.593842], [0.000929, 2.761539, 45.40044]]}, "structure_after_relaxing_A": {"symbols": ["O", "O", "O", "O", "O", "O", "O", "O", "O", "O", "O", "O", "O", "O", "O", "O", "O", "O", "O", "O", "O", "O", "O", "O", "O", "O", "O", "O", "O", "O", "O", "O", "O", "Ta", "Ta", "Ta", "Nb", "Nb", "Nb", "Nb", "Nb", "Ta", "Ta", "Ta", "K", "K", "K", "Ag", "Ag", "Ag", "K", "K", "Ag", "Ag", "Ag", "O", "O", "O", "O", "O", "O", "O", "O", "O", "O", "O", "O", "O", "O", "O", "O", "O", "O", "O", "O", "O", "O", "O", "O", "O", "O", "O", "O", "O", "O", "O", "O", "O", "O", "O", "O", "O", "O", "O", "Ti", "Ti", "Ti", "Ti", "Ti", "Ti", "Ti", "Ti", "Ti", "Ti", "Ti", "Ti", "Ti", "Sr", "Sr", "Sr", "Sr", "Sr", "Sr", "Sr", "Sr", "Sr", "Sr", "Sr", "Sr", "Sr"], "cell": [[5.524, 0.0, 0.0], [0.0, 5.524, 0.0], [-0.00149, -0.000778, 47.352089]], "positions": [[1.363615, 1.411987, 47.149179], [1.249363, 1.51161, 7.799511], [1.239974, 1.521632, 15.779565], [4.008137, 1.24818, 7.992822], [4.006897, 1.25667, 15.989362], [1.465989, 4.186056, -0.106292], [1.514779, 4.275254, 7.993102], [1.510922, 4.279035, 15.988067], [4.273553, 4.011824, 8.186413], [4.259137, 4.025496, 16.18089], [0.098648, 0.141152, 2.007341], [0.095709, 0.157313, 9.986896], [0.104499, 0.175803, 17.980041], [2.605479, 2.681193, 1.996865], [2.603322, 2.665534, 9.995515], [2.583544, 2.659603, 17.992013], [1.22911, 1.527239, 4.18742], [1.249328, 1.511646, 12.182879], [1.251401, 1.513106, 20.217566], [3.997126, 1.234333, 3.982015], [4.009678, 1.246288, 11.988843], [3.94259, 1.145934, 20.030976], [1.516945, 4.289127, 3.996022], [1.512695, 4.276863, 11.990043], [1.625754, 4.347792, 20.054328], [4.276523, 4.010666, 3.808127], [4.273046, 4.011505, 11.796007], [4.367715, 3.917188, 19.739402], [5.424146, 5.365183, 6.00195], [5.426665, 5.365838, 13.99199], [2.916871, 2.852798, 5.989043], [2.919052, 2.857617, 13.983372], [2.955156, 2.870028, 21.944126], [0.006211, -0.001618, 0.066993], [5.523458, 5.523717, 7.992962], [5.534707, 5.508142, 15.992024], [2.761458, 2.761717, 7.992962], [2.767923, 2.743818, 15.983579], [5.537396, 5.514167, 4.032051], [5.523187, 5.523575, 11.989443], [5.502978, 5.512506, 19.999902], [2.773913, 2.751464, 3.969627], [2.761187, 2.761575, 11.989443], [2.755492, 2.767069, 19.988289], [2.790165, 5.493192, 1.960399], [2.786146, 5.498775, 9.991206], [2.790554, 5.488479, 17.972978], [0.014625, 2.756486, 1.951285], [0.01655, 2.744456, 9.991213], [0.031132, 2.721407, 17.974813], [2.739333, 0.022733, 5.995194], [2.736228, 0.024376, 13.98768], [5.497023, 2.768378, 5.994291], [5.505823, 2.778695, 13.987674], [5.521943, 2.764807, 22.141645], [1.338981, 1.414491, 23.789113], [1.37852, 1.381254, 31.65069], [1.373487, 1.383392, 39.442302], [4.076628, 1.335805, 24.003476], [4.14052, 1.37919, 31.827097], [4.138398, 1.372673, 39.616911], [4.08483, 1.314447, -0.064273], [1.420084, 4.20272, 23.938604], [1.380498, 4.143254, 31.65069], [1.383888, 4.148027, 39.470255], [4.130405, 4.15063, 24.117589], [4.142499, 4.14119, 31.827097], [4.14869, 4.138144, 39.641512], [4.233642, 4.036776, 0.103032], [0.12401, 5.59247, 25.880797], [0.122418, -0.000482, 33.690543], [0.119537, 0.035427, 41.494287], [2.632878, 2.697591, 25.882714], [2.636602, 2.761518, 33.690543], [2.644099, 2.723928, 41.490075], [1.399629, 1.365222, 27.955496], [1.37852, 1.381254, 35.730396], [1.398609, 1.358718, 43.560395], [4.162427, 1.396234, 27.77594], [4.14052, 1.37919, 35.553988], [4.164678, 1.39827, 43.396003], [1.371334, 4.130388, 27.89447], [1.380498, 4.143254, 35.730396], [1.35894, 4.122717, 43.483748], [4.135387, 4.155775, 27.719783], [4.142499, 4.14119, 35.553988], [4.123783, 4.164024, 43.319766], [5.386242, 5.358398, 21.938063], [5.399524, 5.504683, 29.785376], [5.398602, 5.522926, 37.593842], [5.409019, 5.443947, 45.394186], [2.885049, 2.781778, 29.786134], [2.884418, 2.760926, 37.593842], [2.879788, 2.831331, 45.391038], [5.53161, 5.514817, 23.954881], [5.52251, 5.523222, 31.738893], [5.521, 5.528969, 39.533193], [2.781256, 2.769817, 23.941265], [2.76051, 2.761222, 31.738893], [2.760275, 2.759735, 39.556014], [2.75616, 2.74996, 0.059743], [5.512347, 5.525466, 27.840978], [5.52251, 5.523222, 35.642192], [5.525868, 5.519035, 43.420015], [2.751777, 2.753766, 27.835068], [2.76051, 2.761222, 35.642192], [2.762586, 2.764773, 43.472811], [2.757901, 5.52402, 25.901608], [2.762928, 5.522905, 33.690543], [2.762389, 5.525896, 41.487104], [5.52348, 2.756414, 25.854873], [5.520091, 2.760905, 33.690543], [5.522202, 2.762604, 41.49051], [2.740881, 5.548287, 22.103799], [2.75674, -0.005601, 29.789904], [2.75809, -0.000461, 37.593842], [2.764751, -0.002598, 45.357986], [-0.000844, 2.761516, 29.782478], [0.000929, 2.761539, 37.593842], [-0.00601, 2.763195, 45.376696]]}}, "run_times": ["r²SCAN relaxation of a strained layer in the DFT code, 2 runs (20 atoms): 23 to 38 s each on 16 vCPUs (AMD EPYC).", "r²SCAN bands and permittivity of a strained layer in the DFT code (20 atoms): 263 s on 16 vCPUs (AMD EPYC).", "r²SCAN, HSE06, dielectric-dependent hybrid and spin–orbit levels of a strained layer in the DFT code, 2 runs (20 atoms): 81 to 286 s each on 16 vCPUs (AMD EPYC, Intel Xeon).", "r²SCAN relaxation of a strained layer in the DFT code, 2 runs (20 atoms): 64 to 121 s each on 16 vCPUs (AMD EPYC, Intel Xeon).", "r²SCAN bands and permittivity of a strained layer in the DFT code (20 atoms): 167 s on 16 vCPUs (Intel Xeon).", "r²SCAN relaxation of the superlattice (120 atoms): 330 s on 16 vCPUs (Intel Xeon)."]}